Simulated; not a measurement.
{"fragment": "AlH3(N(CH3)3)", "formula": "AlC3H12N", "covered_by": "O*, 18 in the cell, or 16.7 a nm²", "face": "RuAl(100)", "about": "Part of a network of reactions for the thermal atomic layer deposition of RuAl on itself. The slab was cut from the crystal at rev-vdW-DF2's lattice (a = 2.993 Å), and is 8.8 Å thick, with its lowest 57% of atoms held and Al outermost. In rev-vdW-DF2 it had the lowest surface energy of 8 endings of 5 low-index faces that aren't polar, each in its smallest cell, at chemical potentials midway between those of the film's equilibria with its two neighbouring solids. In rev-vdW-DF2's tests of this slab with Cl, CO and an adatom, a finer k-mesh than the energies' moved an energy of adsorption by up to 0.02 eV (0.9%), a wider cell (where the site was the same) by 0.02 eV (0.9%), and more held layers by 0.02 eV (1.2%), where the percentages are of those energies' mean size.", "method": "Plane-wave PAW DFT in our DFT code. rev-vdW-DF2 made the structures and vibrations, from starts that learned potentials proposed, and r²SCAN+rVV10, optB88-vdW and RPBE are single points on those structures. optB88-vdW is close kin to rev-vdW-DF2, so their agreement shows little. RPBE has no dispersion, so it binds large fragments too weakly, to the slab and to each other. A star marks what is adsorbed. Energies are electronic, with no zero-point energy unless they say so. PET-MAD ran with D3 dispersion. The slab is Al48Ru36, with its lowest 48 atoms held, in a cell of 1.07 nm² by 30 Å, with a dipole correction. Its k-mesh is 2×2 shifted for structures and 3×3 for energies, which are extrapolated from a Gaussian smearing of 0.2 eV. Each energy had a search for lower electronic states. rev-vdW-DF2's also tested for a magnet, and the other methods have spin only where it found one. In a bond or a structure the slab's atoms are marked (s) and the layer's (l), and z is from the slab's highest atom under the layer alone. Atoms count as bonded within 1.22 times the sum of their covalent radii plus 0.1 Å, and hollows of different stacking aren't told apart. Wavenumbers are with the slab held still, so by the reduced mass the stretch of a bond to one of its atoms is too low, by up to about half where that atom is much the lighter. The layer is held still too, so the stretch of a heavy atom's bond to one of its light atoms can be several times too low. The layer's copies are spectators, and whatever the equation names is added to them. Every structure has that same count, which stay whole on the slab but are arranged anew, and its energy is taken against the layer alone, as its own search arranged it, which needn't be the lowest way. What is added can squeeze the spectators into the rest of a small cell, which can cost more than on a wide face at this coverage. Only a metal atom that is added, bare or in a complex, may bond to spectators, and not if one of its ligands is their like. Any other bond to one counts as another species, and so as another step. Whether such a layer would form, or last at a process's temperature, isn't tested here.", "the_layer_alone_in_rev-vdW-DF2": {"copies_by_their_bonds": {"O to 2 Al and 2 Ru": 6, "O to 2 Al": 6, "O to 3 Al and 1 Ru": 6}, "copies_under_a_slab_atom": 6, "it_rebuilds_the_face": "It moves atoms of the slab by up to about 1.1 Å."}, "known_errors": ["Against 9 binding energies of H, O and small molecules on Ru, Rh and Ir, derived from measurements, the mean absolute error was 0.33 eV (29% of the mean size) in rev-vdW-DF2, 0.49 (43%) in r²SCAN+rVV10, 0.33 (29%) in optB88-vdW and 0.29 (25%) in RPBE. In rev-vdW-DF2, all of them were too strong. RPBE's error is mostly that of NH₃ and two alkanes, which it binds too weakly or not at all. In rev-vdW-DF2, 7 differences between them of over 0.2 eV (0.61 on average) were 25% off, and 100% had the right sign. So rev-vdW-DF2 missed our pass mark (0.2 eV and 25%, with differences under 50% off and 85% right in sign). Trends between faces are barely tested. No measured case had a halogen, a precursor or a large ligand, or was on Mo or a compound.", "In all 26 whole reactions that were checked against tabulated enthalpies (of metal halides, carbonyls and RuO₄), all four methods put the way from the gaseous precursor to the film too far uphill, by a mean 1.6 to 1.9 eV a molecule (47% to 57% of the mean size). Their spread doesn't show this error, and how it's shared among the steps is unknown.", "That check is of clean faces. Among spectators only two values were checked, water's binding among O on Ru and CO's barrier to burning among O on Rh (with 0.44 of a layer, against the measured 0.5), and the mean absolute error was 0.18 eV (20% of the mean size) in rev-vdW-DF2, 0.33 (37%) in r²SCAN+rVV10, 0.18 (21%) in optB88-vdW and 0.27 (30%) in RPBE. These are too few for a pass.", "A lower arrangement may exist. A fragment that is no step's reactant has seldom had such a start.", "Of 161 random states and tops on covered faces, a search twice as long from another seed found one lower by over 0.1 eV for 29 (18%), by 1.12 eV at most, and only a higher one for 25. It found one for 1 of the 2 that had none.", "In 14 random cases with no spin in the narrower cells, VASP's r²SCAN+rVV10 gave the saddles' heights over their two ends within 0.008 eV of this program's on average (1.0% of their mean size), and 0.04 eV at worst."], "search": "The learned potential PET-MAD relaxed 56 starts, and then 32 changes to the lowest. The starts brought the free molecule down onto the layer or into a hole in it, or took its poses from the clean face, so a lower form may lie behind a barrier. Some were set aside, as two spectators came within bonding distance (19 starts); one of the slab's atoms left its site (17 starts); it broke up (9 starts). Another learned potential relaxed the lowest again. DFT relaxed 2 of the proposed structures.", "reaction": "AlH3(N(CH3)3)(g) → AlH3(N(CH3)3)*", "its_energy_eV": {"covered": {"r²SCAN+rVV10": -0.39, "optB88-vdW": -0.46, "RPBE": 0.14, "signs": "differ, but only by RPBE's"}, "clean": {"rev-vdW-DF2": -2.11, "r²SCAN+rVV10": -2.33, "optB88-vdW": -2.07, "RPBE": -1.28}}, "rise_from_the_clean_face_eV": {"r²SCAN+rVV10": 1.94, "optB88-vdW": 1.61, "RPBE": 1.42, "signs": "agree"}, "in_rev-vdW-DF2": {"bonded": "it lies clear of the slab", "bonded_on_the_clean_face": "Al to 4 Al and 1 Ru; H to 1 Al (×3)", "bonds_to_the_slab_Å": "none, and the nearest contact is 2.86 Å", "own_bonds_Å": {"Al1–N6": 2.06, "C2–N6": 1.48, "N6–C7": 1.48, "N6–C11": 1.48, "Al1–H15": 1.61, "Al1–H16": 1.61, "Al1–H17": 1.61}, "bader_charge_e": 0.04, "bader_charges_e": {"Al1": 2.23, "C2": 0.28, "N6": -1.11, "C7": 0.28, "C11": 0.29}, "work_function_eV": {"the_layer_alone": 5.75, "with_it": 6.37}, "wavenumbers_cm-1": "18 22 41 44 57 67 145 206 210 253 284 300 306 401 404 499 507 509 641 650 722 819 987 991 1035 1087 1094 1220 1233 1235 1383 1389 1425 1430 1439 1443 1454 1459 1469 1728 1747 1798 2895 2913 2927 2996 3013 3017 3033 3051 3060", "to_the_nearest_spectators_Å": ["H3–O(l) 2.50", "H8–O(l) 2.68", "H3–O(l) 2.68"], "structure_Å": "Al1 0.00 0.00 5.66; C2 -0.84 -1.83 3.57; H3 -0.82 -0.97 2.90; H4 -1.80 -1.86 4.10; H5 -0.72 -2.76 2.98; N6 0.26 -1.72 4.56; C7 1.56 -1.63 3.85; H8 1.72 -2.52 3.20; H9 1.56 -0.71 3.25; H10 2.37 -1.57 4.58; C11 0.26 -2.90 5.45; H12 1.07 -2.79 6.19; H13 -0.70 -2.95 5.98; H14 0.41 -3.82 4.87; H15 -1.44 -0.29 6.31; H16 1.28 -0.09 6.63; H17 0.07 1.12 4.50; O(l) 0.34 0.36 1.12; O(l) 2.23 -4.10 1.10; O(l) -2.60 -1.14 0.90"}, "notes": ["AlH3(N(CH3)3)* is bound differently on the clean face (Al to 4 Al and 1 Ru; H to 1 Al (×3)), so the two faces' values are of unlike states."], "doubts": ["Some of these results are doubtful; see the notes after them."], "notes_on_the_results": {"doubts": ["AlH3(N(CH3)3)*, with the layer, moves an atom of the slab by about 1.44 Å, so it doesn't simply lie on the face as that was cut.", "In rev-vdW-DF2 1 of 2 starts of AlH3(N(CH3)3)* didn't stay as they were. The lowest of those moved an atom of the surface by 2.5 Å, 3.90 eV below the given state, which may be short-lived.", "On PET-MAD 18 of 56 starts of AlH3(N(CH3)3)* broke up, so it may split where it reaches the slab, as most of those starts put it in a ready hole in the layer. Its state is only the lowest that stayed whole."]}, "run_times": ["a search for a fragment's layers with the learned potential PET-MAD (109 atoms): 3,048 s on 16 vCPUs (AMD EPYC).", "anneals by molecular dynamics, and relaxations with a learned potential, and not DFT (102 atoms): 70 s on one shared H100.", "relaxations with a learned potential, and not DFT, 2 runs (102 to 119 atoms): 1 s each on one shared H100.", "rev-vdW-DF2 relaxation of a slab in our DFT code, 5 runs (102 to 119 atoms): 47 to 621 s each on 16 vCPUs (AMD EPYC, Intel Xeon).", "rev-vdW-DF2 single point on a slab in our DFT code, with a search for lower electronic states, 9 runs (102 to 119 atoms): 24 to 955 s each on 16 vCPUs (AMD EPYC, Intel Xeon).", "a search for a fragment's poses with the learned potential PET-MAD (101 atoms): 1,274 s on 16 vCPUs (AMD EPYC).", "a search for a fragment's poses among spectators with the learned potential PET-MAD (119 atoms): 1,442 s on 16 vCPUs (AMD EPYC).", "r²SCAN+rVV10 single point on a slab in our DFT code, with a search for lower electronic states, 5 runs (102 to 119 atoms): 145 to 321 s each on 16 vCPUs (AMD EPYC, Intel Xeon).", "optB88-vdW single point on a slab in our DFT code, with a search for lower electronic states, 5 runs (102 to 119 atoms): 43 to 121 s each on 16 vCPUs (AMD EPYC, Intel Xeon).", "RPBE single point on a slab in our DFT code, with a search for lower electronic states, 5 runs (102 to 119 atoms): 48 to 97 s each on 16 vCPUs (AMD EPYC, Intel Xeon).", "rev-vdW-DF2 relaxation with a molecule's height held in our DFT code, with the learned potential PET-MAD choosing the steps (119 atoms): 444 s on 16 vCPUs (Intel Xeon).", "rev-vdW-DF2 force constants of an adsorbate by finite differences in our DFT code, 3 runs (119 atoms): 437 to 2,096 s each on 16 vCPUs (AMD EPYC, Intel Xeon)."]}